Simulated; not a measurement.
{"formula": "Rb2Se3", "space_group": "Cmc2_1", "property": "surface energy and band edges", "of": {"face": "(1 1 1)", "terminations": ["half a plane of Rb, with RbSe at 0.98 Å beneath it as cut", "half a plane of Rb, with Se at 0.72 Å beneath it as cut"]}, "method": {"name": "r²SCAN+rVV10 on a slab", "program": "dft"}, "notes": ["The cut leaves half of one plane on each side, and a face that ends in a whole plane can have very different values.", "The cut breaks 16.4 Rb–Se (3.37 to 4.23 Å) bonds per nm², besides 6.7 Rb–Se (4.34 to 4.49 Å) contacts, for the two new faces together.", "The slab's two sides differ, so its energy and stress are their means, and any pair of numbers is in the order of the terminations.", "The slab is bare and stoichiometric. A learned potential (PET-OMat) chose its cut."], "caution": "Some of these results are doubtful; see the notes after them.", "values": {"mean_surface_energy_J_per_m2": null, "ionisation_energy_eV": null, "electron_affinity_eV": null}, "structure": {"cell": {"a": 7.766, "b": 10.853, "c": 7.838}, "sites": [["Rb", "4a", 0, 0.0802, 0], ["Rb", "4a", 0, 0.402, 0.2209], ["Se", "4a", 0, 0.2893, 0.6699], ["Se", "8b", 0.2411, 0.3377, 0.8473]], "relaxed_in": "r²SCAN+rVV10", "starting_structure": "a measured one from the Crystallography Open Database", "slab": {"atoms": 100, "thickness_A": 24.6, "surface_cell": {"a": 10.29, "b": 13.35, "gamma": 102.1}}}, "ground_state": {"method": "r²SCAN+rVV10", "program": "dft", "energy_above_hull_meV_per_atom": 0, "magnetic_order": "none"}, "notes_on_the_results": {"notes": ["As cut, the slab has an electric field inside, from a polar cut or from charge that passes between its sides, and it wasn't relaxed. Another termination of this face needn't have one. Such a field tilts a slab's levels, and makes its energy depend on its thickness. So its figures are unreliable, and none is given as a value.", "The remaining notes are on the crystal's structure and ground state.", "At its size, the gap in r²SCAN+rVV10 is typically 20 to 40% too narrow, by our tests, and can be under half the real one."], "on_the_method": {"known_error": "None applies, since it gives no value."}}, "run_times": {"this_property": ["The learned potential PET-OMat, first guess at the structure, which DFT may not use (10 atoms): 9 s on 4 vCPUs (AMD EPYC).", "The learned potential PET-OMat, screening and relaxations of candidate slabs, 5 runs (at most 128 atoms): from 44 s (1 face) to 4.5 min (13 faces) on 16 vCPUs, summing to 11 min.", "r²SCAN+rVV10 relaxation in a fixed cell, 6 runs (cell with vacuum): from 24 s (20 atoms, 12 k-points, 5 steps) to 42 s (40 atoms, 9 k-points, 5 steps) on 16 vCPUs (AMD EPYC), summing to 3.4 min.", "r²SCAN+rVV10 single point, 23 runs: from 16 s (30 atoms, 9 k-points, cell with vacuum) to 12 min (100 atoms, 30 k-points, cell with vacuum) on 16 vCPUs (AMD EPYC), summing to 47 min.", "r²SCAN+rVV10 single point, 6 runs: from 25 s (10 atoms, 5×5×5 k-mesh) to 38 s (10 atoms, 105 k-points) on 4 vCPUs (AMD EPYC), summing to 3.1 min.", "r²SCAN+rVV10 single point with band energies, 3 runs (bands at 16 k-points, cell with vacuum): from 49 s (30 atoms, 20 k-points) to 81 s (40 atoms, 16 k-points) on 16 vCPUs (AMD EPYC), summing to 3.5 min.", "r²SCAN+rVV10 single point with band energies, 2 runs (10 atoms, bands at 1 k-point): 15 s (48 k-points) and 17 s (64 k-points) on 4 vCPUs (AMD EPYC).", "HSE06 single point with band energies (10 atoms, 48 k-points, bands at 1 k-point): 21 s on 16 vCPUs (AMD EPYC).", "HSE06 single point, 3 runs (9 k-points, cell with vacuum): from 60 s (20 atoms) to 2.5 min (30 atoms) on 16 vCPUs (AMD EPYC), summing to 5.6 min.", "Together these used 19 vCPU-hours.", "These runs were for 9 cuts of its faces together."]}}